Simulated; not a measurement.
{"formula": "MnGa2TeSe3", "space_group": "P1", "property": "refractive index and optical absorption", "method": {"name": "r²SCAN+rVV10 by independent particles, moved to HSE06's gap, without excitons, local fields, phonons or spin–orbit coupling", "program": "dft", "known_error": "We have no test on magnets, and in our tests on 54 other crystals with direct gaps over 1.2 eV, it missed the refractive index measured below the gap by 3% on average."}, "notes": ["In a magnet one shift for all transitions is crude, and those within an ion's own shell, which colour many such crystals, are missing. If p, d or f levels of Te form a band edge, spin–orbit coupling mixes them, which can shrink the spread between polarisations.", "Spin–orbit coupling, which is left out, narrows the band gap by an estimated 0.06 eV, and may move the onsets by as much.", "The onsets share the error of HSE06's gap. In our tests on eight chalcogenides of divalent manganese, HSE06 missed the measured gap by 0.3 eV on average, and was about 1 eV too narrow in the one oxide.", "The remaining notes are on the crystal's structure and ground state.", "Without a U, the gap in r²SCAN+rVV10 of a compound with moments on an open d shell can be several times too narrow.", "r²SCAN+rVV10 can choose the wrong magnetic order, or give one to a crystal that really has none."], "structure": {"cell": {"a": 5.723, "b": 5.824, "c": 6.787, "alpha": 113.96, "beta": 114.34, "gamma": 90.85}, "sites": [["Mn", "1a", 0, 0, 0], ["Ga", "1a", 0.5281, 0.4875, 0.012], ["Ga", "1a", 0.7842, 0.2587, 0.5209], ["Te", "1a", 0.3974, 0.8602, 0.2925], ["Se", "1a", 0.156, 0.1219, 0.7491], ["Se", "1a", 0.626, 0.6048, 0.7459], ["Se", "1a", 0.9085, 0.3944, 0.2776]], "relaxed_in": "r²SCAN+rVV10", "starting_structure": "a calculated one from the Open Quantum Materials Database"}, "values": {"refractive_index_at_long_wavelengths": 2.65, "electronic_permittivity": 7.0, "refractive_index_at_589_nm": 2.91, "refractive_index_at_589_nm_by_polarisation": {"at 52° from a": 2.88, "at 20° from b": 2.9, "at 22° from c": 2.94}, "birefringence_at_long_wavelengths": 0.032, "birefringence_at_589_nm": 0.055, "abbe_number": null, "onset_of_direct_absorption_at_1_per_μm_eV": 2.57, "onset_above_band_gap_eV": 0.07, "onset_of_direct_absorption_at_10_per_μm_eV": 2.88, "direct_absorption_at_589_nm_per_μm": 0, "efficiency_of_an_ideal_solar_cell_0.5_μm_thick_by_direct_absorption_percent": 11.2}, "ground_state": {"method": "r²SCAN+rVV10", "program": "dft", "energy_above_hull_meV_per_atom": 15, "magnetic_order": "antiferromagnetic"}, "notes_on_the_results": {"notes": ["Every transition is moved up by 0.58 eV, which makes the least direct gap 2.49 eV, as in HSE06. That is also its band gap.", "The transition across r²SCAN+rVV10's least direct gap is allowed: its Kane energy 2|p|²/m is 1.66 eV, as a mean over polarisations.", "Some polarisation reaches 1 per μm at 2.50 eV, and at 2.73 eV all of them do, a spread of 0.23 eV. The first polarisation lies at 4° from c and the last at 40° from b, 90° apart.", "Up to 9 eV, the mean ε₂, smoothed, has a peak of 9.8 at 6.2 eV.", "The mean index rises by 0.3310 from 656 to 486 nm, for an Abbe number of 5.8, which doesn't count, since the crystal absorbs at or near those wavelengths.", "Sunlight (AM1.5G) offers 6.3 mA/cm² above the band gap of 2.49 eV, of which a film 500 nm thick on a mirror, with no reflection at its front, absorbs 5.6. With only the radiative loss of a perfect absorber with that gap, a film's efficiency would be 11.2%."]}, "run_times": {"this_property": ["HSE06 single point with band energies (14 atoms, 24 k-points, bands at 6 k-points, spin-polarised): 2.7 min on 16 vCPUs (AMD EPYC).", "r²SCAN+rVV10 single point with independent-particle optics, 2 runs (14 atoms, 120 k-points, spin-polarised): 2.3 min (1 k-point for the optics, 36 empty bands) and 35 min (77 empty bands) on 16 vCPUs (AMD EPYC).", "Together these used 11 vCPU-hours."]}}